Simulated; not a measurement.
{"material": "amorphous SiO₂/largely crystalline HfO₂ with an oxide layer of 50% Dy and 50% Ra, at 3.6×10¹⁴ cations/cm²", "family": "thinner and thicker dipole layers between amorphous silica and largely crystalline hafnia", "design": {"dopant": "Ra", "codopant": "Dy", "share": 50, "cations": 4}, "added_cations_1e14_per_cm2": {"Dy": 1.81, "Ra": 1.81}, "method": "Learned potentials made this structure. NEP89 quenched the two films, and PET-MAD relaxed them, and then, with every mass set to 25 u, melted the middle of the stack at 5000 K, held it at 3200 K for 4.5 ps, cooled it to 1400 K in 9 ps and then to 100 K, and relaxed it. r²SCAN in our DFT code at 500 eV (PAW, Γ point, dipole correction) then relaxed it for up to 12 steps, towards 0.12 eV/Å. Atoms tagged 0 stayed where the potentials put them, and those tagged 2 moved as one body. The undoped stacks' and crystalline oxides' values were calculated beforehand in our DFT code, with the same PAW files. A threshold shift is the vacuum step of a blank, which is the same stack with a layer of HfO₂, less this stack's. The learned potential is poor for open 4f shells, so it melted Y in place of Dy, and only the DFT relaxation tells the two apart. There Dy is trivalent, with its 4f electrons held in the core, so their levels are left out of the gap. The blank's layer has as many cations as this one. What HSE06 adds to the blank is taken from a blank with eight. No cell was tested for whether bonds still join the silica to the hafnia.", "check_against_measurements": "At this dose the method failed its check. With La, Al and Y, mean shifts from the blank were 0.165 V off, where predicting no shift gives 0.166, though the three came out in the measured order. From the stack with no layer, which wasn't the check's zero, they were 0.05 V off. The measured values were interpolated or scaled from other doses, and the other elements and quantities are unchecked at this one. Measured with Dy alone, in other stacks: about −0.25 V from a 1 nm cap, of which an unknown share reached the interface (Van Elshocht et al., Journal of Vacuum Science and Technology B 27, 209, 2009). No measured shift was compared for Ra.", "limits": "There is no silicon channel, gate metal or fixed charge, and the layer was put at the interface by hand. The potentials have no explicit long-range electrostatics. PET-MAD's energies favour large dipoles more than r²SCAN's do, so it probably exaggerates differences between layers. The slab's free faces can set its gap. The melt's height is fixed by an assumed volume for each oxide, which the added thickness mostly repeats.", "note": "This is one small glass. Its step scatters from glass to glass by 0.6 to 1.2 V, depending on the layer, so only the mean of many is a prediction. A state's shares are as our DFT code divides it among the atoms, and another division would give other shares.", "caution": "Some of these results are doubtful; see the notes after them.", "zero_of_the_shifts": "The blank only adds HfO₂ to HfO₂, which should shift nothing, yet its vacuum step lies 0.21 ± 0.05 V from that of the stack with no layer, for an unknown cause. So the zero of these shifts is unsure by about that much, and those from the blank were mostly more negative than the measured ones.", "threshold_shift_of_all_cells_V": {"mean": -0.518, "standard_error": 0.079, "cells": 128, "mean_from_the_stack_with_no_layer": -0.305}, "r2SCAN": {"vacuum_step_hafnia_less_silica_eV": -0.194, "slab_gap_eV": 4.171, "highest_filled_state_shares": {"Si": 0.0, "O": 0.93, "Hf": 0.04, "Dy": 0.0, "Ra": 0.02}, "lowest_empty_state_shares": {"Si": 0.07, "O": 0.49, "Hf": 0.42, "Dy": 0.01, "Ra": 0.01}, "threshold_shift_V": -0.494, "largest_force_left_eV_per_angstrom": 0.869, "dopants": {"Dy": {"effective_coordination_number": 5.91, "oxygen_bond_angstrom": 2.319, "share_of_its_oxygens_on_Si": 0.15, "share_of_its_oxygens_on_Hf": 1.0}, "Ra": {"effective_coordination_number": 5.65, "oxygen_bond_angstrom": 2.788, "share_of_its_oxygens_on_Si": 0.55, "share_of_its_oxygens_on_Hf": 0.64}}, "Si_O_Si_bridges": 44, "oxygens_on_one_Si": 7, "O_O_bonds": 0}, "structure_from_the_learned_potentials": {"cell_angstrom": [10.5, 10.5, 28.0], "elements": "Si O O O O O O O O O Si O Si O O Si Si Si O O O O Si O O O O O Si O O Si O O O Si Si O O O O O O O O Si O Si O O Si Si Si O Si Si Si Si O O Si O O Si O O O Si O O Si O O O Hf Hf Hf O O Hf Hf O O O O Hf O O O Hf O O Hf O O O Hf O O Hf Hf Hf O Hf O O O O Hf O Hf O O O Hf Hf O O O O Hf O Hf O Hf O O O O Hf O O O O O O O Hf O O O O Hf Hf O Dy Ra O O O Dy Ra O", "tags": "101111111000101100001001001001001111110001001000101111111000110011000111211211111111222211121212121221211221222221112122212122121222112111211222111111111", "positions_angstrom": [[7.141, 4.335, 11.042], [1.604, 3.578, 8.549], [8.954, 1.481, 9.746], [4.689, 1.693, 12.509], [7.44, 5.7, 11.886], [8.062, 9.62, 9.649], [6.973, 0.404, 11.714], [5.952, 4.639, 9.998], [5.525, 9.261, 10.405], [5.848, 6.997, 8.912], [1.526, 3.075, 7.016], [8.261, 9.441, 5.285], [9.376, 2.595, 10.819], [1.726, 1.472, 6.951], [9.899, 6.831, 11.681], [0.786, 6.635, 10.868], [8.939, 3.014, 5.931], [4.393, 4.19, 6.958], [9.164, 0.213, 7.408], [5.529, 4.785, 5.9], [3.693, 0.761, 10.34], [5.599, 0.946, 6.114], [9.341, 0.075, 5.79], [1.886, 7.351, 11.85], [7.541, 5.536, 7.469], [2.897, 3.779, 6.353], [6.684, 3.041, 11.839], [0.413, 10.182, 5.529], [8.28, 0.438, 8.729], [1.23, 5.128, 10.636], [4.138, 5.215, 8.191], [7.196, 8.347, 5.917], [0.465, 2.676, 10.692], [7.642, 8.294, 11.746], [3.086, 8.766, 10.016], [3.296, 1.698, 11.64], [1.326, 8.982, 9.326], [6.318, 7.891, 14.234], [1.435, 9.415, 7.769], [3.192, 10.084, 5.88], [8.231, 4.339, 5.228], [9.175, 2.273, 12.405], [5.116, 2.912, 7.654], [6.744, 0.899, 8.443], [8.366, 6.77, 9.666], [7.1, 5.345, 5.91], [7.702, 2.66, 6.955], [7.386, 6.855, 8.413], [0.882, 7.416, 9.436], [7.171, 6.848, 5.23], [1.62, 3.64, 10.157], [4.951, 5.778, 9.461], [6.3, 1.636, 12.535], [8.581, 3.949, 10.383], [4.275, 9.946, 9.676], [8.333, 6.908, 11.282], [7.046, 9.532, 10.897], [1.708, 10.411, 6.512], [7.702, 8.119, 7.447], [9.097, 1.572, 5.139], [4.702, 8.151, 14.216], [4.157, 8.31, 12.64], [4.488, 10.1, 8.109], [6.295, 1.896, 7.252], [0.639, 9.943, 10.313], [6.801, 1.528, 14.035], [5.653, 8.899, 5.935], [4.717, 10.113, 6.5], [10.487, 3.394, 6.442], [2.982, 3.134, 10.881], [3.392, 7.68, 11.379], [4.052, 6.394, 10.667], [4.662, 5.998, 22.86], [6.246, 7.514, 17.019], [8.446, 2.8, 14.255], [6.101, 9.501, 21.334], [9.97, 5.686, 16.541], [7.006, 4.345, 17.256], [1.448, 1.372, 16.829], [2.269, 0.926, 18.633], [0.13, 7.936, 18.606], [4.102, 6.77, 14.847], [6.331, 2.704, 19.188], [0.916, 6.124, 19.269], [2.22, 6.0, 22.809], [0.85, 2.5, 21.328], [9.913, 9.5, 22.86], [4.986, 0.751, 21.042], [6.259, 5.783, 19.265], [7.764, 8.633, 15.476], [8.818, 2.155, 18.27], [10.235, 7.75, 21.046], [10.24, 2.411, 16.834], [4.987, 7.749, 21.047], [4.585, 4.664, 16.41], [10.236, 4.251, 21.044], [4.923, 9.206, 17.235], [2.22, 2.501, 22.802], [9.848, 3.93, 15.386], [8.766, 4.249, 22.437], [6.104, 2.5, 21.339], [1.791, 4.321, 18.713], [9.913, 6.0, 22.86], [7.284, 7.5, 18.723], [6.786, 10.107, 16.588], [4.986, 4.249, 21.046], [2.262, 0.748, 20.847], [3.41, 2.894, 18.419], [0.852, 6.001, 21.334], [2.22, 9.504, 22.807], [3.514, 4.248, 22.435], [7.471, 2.503, 22.816], [7.514, 4.246, 20.853], [8.806, 8.914, 18.331], [8.136, 4.049, 18.797], [3.19, 6.198, 16.648], [7.514, 0.755, 20.853], [1.004, 2.462, 19.229], [7.513, 7.75, 20.852], [4.661, 9.499, 22.858], [3.514, 0.748, 22.432], [9.149, 1.451, 15.552], [6.1, 5.999, 21.336], [9.143, 9.232, 14.434], [3.515, 7.748, 22.436], [7.471, 9.503, 22.807], [6.119, 9.285, 19.117], [2.264, 4.252, 20.848], [1.074, 9.654, 19.1], [8.766, 7.749, 22.436], [9.914, 2.499, 22.857], [10.235, 0.749, 21.042], [3.423, 7.972, 17.422], [8.879, 6.264, 18.382], [4.662, 2.497, 22.861], [3.499, 5.487, 18.563], [8.445, 6.673, 15.68], [5.057, 4.173, 18.354], [7.471, 6.001, 22.809], [2.26, 1.243, 12.734], [7.128, 4.181, 14.311], [2.264, 7.75, 20.852], [0.851, 9.5, 21.332], [8.767, 0.75, 22.437], [4.401, 9.442, 15.149], [7.57, 0.429, 18.493], [0.082, 10.365, 12.791], [3.963, 0.352, 17.754], [0.536, 7.378, 16.798], [10.093, 4.195, 17.964], [6.369, 5.692, 15.458], [3.965, 1.767, 15.333], [1.623, 4.935, 16.684]]}, "structure_after_r2SCAN": {"cell_angstrom": [10.5, 10.5, 28.0], "elements": "Si O O O O O O O O O Si O Si O O Si Si Si O O O O Si O O O O O Si O O Si O O O Si Si O O O O O O O O Si O Si O O Si Si Si O Si Si Si Si O O Si O O Si O O O Si O O Si O O O Hf Hf Hf O O Hf Hf O O O O Hf O O O Hf O O Hf O O O Hf O O Hf Hf Hf O Hf O O O O Hf O Hf O O O Hf Hf O O O O Hf O Hf O Hf O O O O Hf O O O O O O O Hf O O O O Hf Hf O Dy Ra O O O Dy Ra O", "tags": "101111111000101100001001001001001111110001001000101111111000110011000111211211111111222211121212121221211221222221112122212122121222112111211222111111111", "positions_angstrom": [[7.15, 4.308, 11.112], [1.604, 3.578, 8.549], [8.958, 1.509, 9.692], [4.588, 1.559, 12.408], [7.361, 5.752, 11.862], [8.053, 9.622, 9.633], [6.936, 0.448, 11.691], [6.076, 4.626, 9.922], [5.527, 9.3, 10.373], [5.848, 6.997, 8.912], [1.526, 3.075, 7.016], [8.261, 9.441, 5.285], [9.392, 2.429, 10.951], [1.726, 1.472, 6.951], [9.884, 6.839, 11.669], [0.753, 6.599, 10.826], [8.939, 3.014, 5.931], [4.393, 4.19, 6.958], [9.164, 0.213, 7.408], [5.529, 4.785, 5.9], [3.501, 0.662, 10.29], [5.599, 0.946, 6.114], [9.341, 0.075, 5.79], [1.896, 7.293, 11.788], [7.541, 5.536, 7.469], [2.897, 3.779, 6.353], [6.491, 3.068, 11.844], [0.413, 10.182, 5.529], [8.28, 0.438, 8.729], [1.169, 5.084, 10.635], [4.138, 5.215, 8.191], [7.196, 8.347, 5.917], [0.465, 2.617, 10.725], [7.644, 8.323, 11.718], [3.096, 8.654, 9.923], [3.198, 1.654, 11.578], [1.304, 8.944, 9.316], [6.363, 7.898, 14.133], [1.435, 9.415, 7.769], [3.192, 10.084, 5.88], [8.231, 4.339, 5.228], [9.162, 1.923, 12.467], [5.116, 2.912, 7.654], [6.744, 0.899, 8.443], [8.379, 6.751, 9.652], [7.1, 5.345, 5.91], [7.702, 2.66, 6.955], [7.386, 6.855, 8.413], [0.86, 7.371, 9.391], [7.171, 6.848, 5.23], [1.574, 3.597, 10.162], [5.007, 5.727, 9.448], [6.187, 1.634, 12.512], [8.628, 3.855, 10.643], [4.236, 9.904, 9.667], [8.304, 6.926, 11.269], [7.042, 9.573, 10.895], [1.708, 10.411, 6.512], [7.702, 8.119, 7.447], [9.097, 1.572, 5.139], [4.751, 8.087, 14.031], [4.194, 8.307, 12.461], [4.488, 10.1, 8.109], [6.295, 1.896, 7.252], [0.656, 9.856, 10.374], [6.558, 1.602, 14.054], [5.653, 8.899, 5.935], [4.717, 10.113, 6.5], [10.487, 3.394, 6.442], [2.974, 3.113, 10.828], [3.404, 7.593, 11.282], [4.065, 6.272, 10.65], [4.609, 5.885, 22.544], [6.15, 7.362, 16.773], [8.444, 2.432, 14.337], [6.048, 9.388, 21.017], [9.987, 5.446, 16.172], [7.159, 4.237, 16.934], [1.279, 1.045, 16.61], [2.174, 0.689, 18.363], [0.074, 7.755, 18.201], [4.15, 6.643, 14.504], [6.215, 2.545, 18.831], [0.942, 6.04, 18.945], [2.167, 5.887, 22.493], [0.797, 2.387, 21.012], [9.86, 9.386, 22.544], [4.933, 0.638, 20.726], [6.314, 5.645, 18.941], [7.821, 8.676, 15.457], [8.845, 2.209, 18.553], [10.182, 7.637, 20.729], [10.177, 2.218, 16.968], [4.934, 7.636, 20.73], [4.702, 4.558, 16.053], [10.183, 4.138, 20.728], [4.836, 9.086, 16.991], [2.167, 2.387, 22.485], [10.02, 3.475, 15.297], [8.713, 4.135, 22.121], [6.05, 2.386, 21.022], [1.858, 4.24, 18.388], [9.86, 5.886, 22.544], [7.252, 7.456, 18.413], [6.546, 10.04, 16.287], [4.933, 4.135, 20.73], [2.209, 0.634, 20.53], [3.399, 2.833, 17.992], [0.798, 5.887, 21.018], [2.167, 9.39, 22.49], [3.461, 4.134, 22.118], [7.418, 2.389, 22.5], [7.461, 4.132, 20.537], [8.704, 8.73, 17.554], [8.18, 4.132, 18.591], [3.262, 6.078, 16.307], [7.461, 0.642, 20.537], [1.008, 2.347, 18.871], [7.46, 7.636, 20.536], [4.608, 9.386, 22.541], [3.461, 0.635, 22.116], [8.637, 1.363, 16.113], [6.047, 5.885, 21.02], [8.954, 9.599, 14.352], [3.462, 7.635, 22.119], [7.418, 9.39, 22.49], [6.132, 9.214, 18.816], [2.211, 4.138, 20.531], [0.966, 9.496, 18.794], [8.712, 7.636, 22.12], [9.861, 2.385, 22.541], [10.182, 0.636, 20.726], [3.302, 7.846, 17.087], [8.911, 6.202, 18.163], [4.608, 2.384, 22.544], [3.565, 5.394, 18.233], [8.513, 6.608, 15.41], [5.087, 4.057, 17.98], [7.418, 5.888, 22.492], [2.135, 1.305, 12.687], [7.68, 4.179, 14.056], [2.21, 7.636, 20.535], [0.798, 9.387, 21.016], [8.714, 0.636, 22.12], [4.245, 9.324, 14.931], [7.34, 0.674, 18.082], [0.535, 9.742, 13.032], [3.904, 0.212, 17.578], [0.503, 7.184, 16.418], [10.129, 4.156, 17.733], [6.513, 5.598, 15.121], [3.707, 1.692, 15.16], [1.669, 4.86, 16.36]]}, "notes_on_the_results": {"known_limit": "Where our DFT code holds a lanthanide's 4f shell in the core, it uses pslibrary's PAW files with an added f projector. That projector was set by agreement with VASP, so a repeat in VASP isn't wholly independent. "}, "run_times": ["melt and quench of 2 cells with the learned potential PET-MAD, 64 runs (153 atoms): 2,595 to 5,361 s each on 4 vCPUs (AMD EPYC, Intel Xeon).", "r²SCAN relaxation in our DFT code, 128 runs (153 atoms): 208 to 2,687 s each on 16 vCPUs (AMD EPYC, Intel Xeon).", "HSE06 single point in our DFT code, 4 runs (153 atoms): 413 to 945 s each on 16 vCPUs (AMD EPYC, Intel Xeon)."]}